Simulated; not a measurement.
{"formula": "Pb3(PO4)2", "space_group": "C2/c", "property": "large polarons", "method": {"name": "r²SCAN, by Fröhlich's model and Feynman's solution of it, from the band masses, the Born charges and the vibrations at Γ", "program": "dft", "known_error": "In our tests on six simple semiconductors and halides, the electrons' coupling lay within 20% of the value that follows from measurements in five (listed by Devreese, arXiv:cond-mat/0004497) and was half of it in CuCl (whose measured phonon we took from memory), and holes, edges of d or f bands and compounds of Pb, Bi or Po weren't tested."}, "notes": ["Spin–orbit coupling is left out. Where an edge is made of the levels of Pb, other than s levels, it can change that carrier's mass severalfold, and the other values change with the mass.", "Masses are in electron masses, at the polar phonons' energy from each band edge, and α is the Fröhlich coupling. The model leaves out short-range forces, which can trap a carrier whatever its α.", "Here k is in the reciprocal vectors of the cell that is given.", "The remaining notes are on the crystal's structure and ground state.", "The gap in r²SCAN is typically 20 to 30% too narrow, by our tests.", "With spin–orbit coupling a gap in r²SCAN is usually too narrow, so it needn't be nearer the real one than the gap without."], "values": {"electron_frohlich_coupling": 3.43, "electron_polaron_binding_meV": 152, "electron_polaron_mass_m_e": 1.6, "hole_frohlich_coupling": 5.3, "hole_polaron_binding_meV": 241, "hole_polaron_mass_m_e": null, "mean_longitudinal_polar_phonon_meV": 42}, "structure": {"cell": {"a": 11.008, "b": 8.802, "c": 8.897, "beta": 113.11}, "sites": [["Pb", "4e", 0, 0.0869, 0.25], ["Pb", "8f", 0.1474, 0.4538, 0.9389], ["P", "8f", 0.2133, 0.2017, 0.6994], ["O", "8f", 0.134, 0.3022, 0.2374], ["O", "8f", 0.1589, 0.0817, 0.5612], ["O", "8f", 0.1579, 0.3609, 0.6429], ["O", "8f", 0.1734, 0.157, 0.8429]], "relaxed_in": "r²SCAN", "starting_structure": "a measured one from the Crystallography Open Database"}, "ground_state": {"method": "r²SCAN", "program": "dft", "energy_above_hull_meV_per_atom": 0, "magnetic_order": "none"}, "notes_on_the_results": {"notes": ["ε∞ is 3.78 and ε₀ is 19.0, and 1/ε∞ − 1/ε₀, as a mean over directions, is 0.211. The longitudinal polar modes that screen most lie between 24 and 133 meV. One mean stands for them only roughly.", "Electrons, at the zone-boundary point k = (1, 0, 0): the conductivity mass is 0.72, and α uses ⟨√m⟩² = 0.74. Summed over the polar modes, α is 3.43, and with a mean phonon of 42 meV the length √(ħ/2mω) is 11.1 Å. The polaron is bound by 152 meV, and its mass is 1.6.", "Holes, at the zone-boundary point k = (1, 0, 0): the conductivity mass is 1.5, and α uses ⟨√m⟩² = 1.8. Summed over the polar modes, α is 5.30, and with a mean phonon of 42 meV the length √(ħ/2mω) is 7.2 Å. The polaron is bound by 241 meV, and its mass is 13. With the band's anisotropy, the coupling adds to the polaron's mass, to first order, as α = 7.03 would in a round band. By direction and band, the masses run from about 0.73 to 11 or more, so one mass stands for them only roughly. The polaron's mass counts as no value, since at so strong a coupling it rises steeply with any error in α, and the carrier may trap itself.", "Each band within 0.12 eV of an edge is calculated out to 0.4 Å⁻¹ from it, and interpolated smoothly between the calculated directions. The conductivity mass is from the carriers' mean squared speed in those bands, by Boltzmann's weights. Their kT is set to two fifths of the phonons' energy, so that a parabolic band's current would be carried at that energy.", "For the coupling and the range of masses, a band is taken as a parabola in each direction, which understates α and the polaron's mass where it flattens further out. Where it doesn't reach the phonons' energy, the parabola is fitted where it comes nearest to that, and is rough. In the coupling, a split-off band counts by its Boltzmann factor at 300 K, or is left out if it's over 0.04 eV away and flat in some direction. A polaron's mass is the conductivity mass times the factor that Feynman's whole solution gives for the ellipsoid that best fits its band."]}, "run_times": {"this_property": ["r²SCAN DFPT Γ-point phonons, permittivity and Born charges with their ground state (26 atoms, 30 k-points, further k-points of its own for the field's response): 2.0 min on 16 vCPUs (Intel Xeon).", "r²SCAN single point with band energies (26 atoms, 30 k-points, bands at 105 k-points): 13 s on 16 vCPUs (AMD EPYC).", "Together these used 36 vCPU-minutes."]}}